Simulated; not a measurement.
{"formula": "NiCr2S4", "space_group": "C2/m", "property": "lattice thermal conductivity", "of": {"temperature_K": 300}, "method": {"name": "the phonons' Boltzmann equation with three-phonon, four-phonon and isotope scattering but none by spins, and wave-like tunnelling between branches, on forces from r²SCAN", "program": "The DFT code, phono3py 4.13 and FourPhonon 1.3, with our own scripts for the force constants", "known_error": "In our test of r²SCAN near 300 K on 44 crystals that are bonded in three dimensions, it lay typically 13% above single crystals' measured values and 50% above polycrystals', and one in ten was off by a factor of 2. None of those was a metal or a magnet, or held hydrogen."}, "notes": ["The conductivity is a mean over directions, for the perfect lattice as it is at 0 K, whether or not that survives to this temperature.", "The force constants were fitted to the forces in 100 randomly displaced supercells, with Born charges found by perturbation theory with PBEsol+U, on the crystal as relaxed in that, with a U of 2.8 eV on Cr and 6.2 eV on Ni.", "The forces are those of the antiferromagnetic state that was calculated, at 0 K. Heat that the spins carry is left out, and so is their scattering of phonons. That scattering would lower the lattice's part, above all where the spins are disordered. In our test at 300 K, MnF₂, MnO and MnTe, and NiO and Fe₂O₃ with a U, came out at 0.7 to 1.4 times their measured conductivities, but Cr₂O₃ at 3.4 times.", "The strongest bonds set the cubic forces' share, which says little of a loosely held atom.", "The carriers' medians are weighted by the heat that each mode carries, and that of the free path needn't be the product of the other two. These medians follow whichever modes still carry the heat, so more scattering can raise them.", "Branches are counted from the lowest at each wavevector.", "The phonons' mesh has 1,530 wavevectors, and a listed mode's share of the heat is that of all its equivalent wavevectors together. The modes nearest Γ also stand for the longer waves that the mesh misses, so their shares, and those of the lowest frequencies, depend on the mesh.", "Tunnelling between branches is in the conductivity, and is left out of the shares of the heat and of the medians.", "The grains' walls are taken to scatter every phonon. The values by axis within one grain have the bulk crystal's tunnelling.", "An element's sites are numbered in the order in which the structure lists them.", "The heat capacity and the diffusivity too are the vibrations' alone.", "Wavevectors q are in the reciprocal axes of the conventional cell.", "The remaining notes are on the crystal's structure and ground state.", "A real form can lie above another if it is made at high pressure or temperature. DFT can also misrank two forms, as r²SCAN puts rutile above anatase, and hcp Co above bcc.", "A non-collinear magnetic order, of which none was calculated, may be lower.", "r²SCAN's large moments can open a gap in a chalcogenide or pnictide of Fe, Co or Ni that is really a metal, as FeSe is, though a real gap may also be over twice as wide.", "r²SCAN can choose the wrong magnetic order, or give one to a crystal that really has none."], "caution": "The crystal's structure or ground state is in some doubt; see the notes after the results.", "structure": {"cell": {"a": 12.468, "b": 3.445, "c": 5.898, "beta": 116.99}, "sites": [["Ni", "2a", 0, 0, 0], ["Cr", "4i", 0.262, 0, 0.2818], ["S", "4i", 0.1208, 0, 0.4474], ["S", "4i", 0.3656, 0, 0.0214]], "relaxed_in": "r²SCAN", "starting_structure": "a measured one from the Crystallography Open Database"}, "values": {"conductivity_W_per_m_K": 6.4, "conductivity_by_axis_W_per_m_K": {"a": 4.6, "b": 7.9, "c": 6.1}, "principal_conductivities_W_per_m_K": [4.6, 6.5, 7.9], "isotopically_pure_conductivity_W_per_m_K": 6.4, "conductivity_in_100_nm_grains_W_per_m_K": 4.4, "conductivity_by_axis_within_one_100_nm_grain_W_per_m_K": {"a": 3.0, "b": 5.8, "c": 4.1}, "frequency_below_which_heat_is_carried_in_100_nm_grains_cm-1": {"50%": 90, "90%": 192}, "percent_of_heat_by_the_lowest_three_branches_in_100_nm_grains": 73, "lattice_thermal_diffusivity_mm2_per_s": 2.8, "isochoric_heat_capacity_MJ_per_m3_K": 2.27, "heat_carriers": {"median_free_path_nm": 33, "median_speed_km_per_s": 3.3, "median_lifetime_ps": 9.4, "percent_of_heat_capacity_that_carries_half_the_heat": 1.1}, "frequency_below_which_heat_is_carried_cm-1": {"50%": 74, "90%": 174}, "percent_of_heat_by_frequency_cm-1": {"0 to 50": 30, "50 to 75": 21, "75 to 100": 19, "100 to 125": 10, "125 to 150": 5, "150 to 175": 5, "175 to 200": 4, "200 to 225": 2, "over 225": 4}, "percent_of_heat_by_branch": {"1": 24, "2": 30, "3": 27, "4": 2, "5": 3, "6": 3, "7 to 21": 11}, "modes_that_carry_the_most_heat": [{"branch": 3, "at": "q = (1/5, 0, 0)", "equivalent_wavevectors": 2, "frequency_cm-1": 34, "speed_km_per_s": 5.7, "lifetime_ps": 72, "percent_of_heat": 3.2}, {"branch": 3, "at": "q = (0, 1/17, 0)", "equivalent_wavevectors": 2, "frequency_cm-1": 36, "speed_km_per_s": 6.2, "lifetime_ps": 51, "percent_of_heat": 2.6}, {"branch": 1, "at": "q = (1/5, 1/17, 0)", "equivalent_wavevectors": 4, "frequency_cm-1": 29, "speed_km_per_s": 3.4, "lifetime_ps": 85, "percent_of_heat": 2.4}, {"branch": 3, "at": "q = (0, 1/17, 1/9)", "equivalent_wavevectors": 4, "frequency_cm-1": 58, "speed_km_per_s": 6.2, "lifetime_ps": 18, "percent_of_heat": 1.7}, {"branch": 3, "at": "q = (0, 0, 1/9)", "equivalent_wavevectors": 2, "frequency_cm-1": 43, "speed_km_per_s": 6.0, "lifetime_ps": 30, "percent_of_heat": 1.7}, {"branch": 3, "at": "q = (1/5, 1/17, −1/9)", "equivalent_wavevectors": 4, "frequency_cm-1": 51, "speed_km_per_s": 5.5, "lifetime_ps": 20, "percent_of_heat": 1.6}, {"branch": 3, "at": "q = (1/5, 0, −1/9)", "equivalent_wavevectors": 2, "frequency_cm-1": 40, "speed_km_per_s": 5.7, "lifetime_ps": 28, "percent_of_heat": 1.4}, {"branch": 2, "at": "q = (1/5, 1/17, −1/9)", "equivalent_wavevectors": 4, "frequency_cm-1": 36, "speed_km_per_s": 3.9, "lifetime_ps": 33, "percent_of_heat": 1.3}], "heat_capacity_weighted_anharmonic_linewidth_percent_of_frequency": 1.5, "cubic_forces_at_classical_thermal_displacements_percent_of_harmonic": 17, "four_phonon_percent_of_heat_carrying_phonons_scattering": 6, "tunnelling_percent_of_conductivity": 3}, "ground_state": {"method": "r²SCAN", "program": "dft", "energy_above_hull_meV_per_atom": 10, "magnetic_order": "antiferromagnetic", "kind_of_order_is_decided_in_this_method": false}, "notes_on_the_results": {"notes": ["The direction of the lowest principal value lies along a.", "The conductivity would be 6% higher without four-phonon scattering, and 1% lower in the relaxation-time approximation.", "Our own correction for the longest sound waves, which phono3py's mesh samples poorly, gives 11% of the conductivity.", "Tunnelling isn't calculated again for the mean values without four-phonon scattering, with one isotope of each element and in grains, but is held at 0.17 W/(m K).", "By the fitted force constants, the lowest optical mode at Γ is 127 cm⁻¹, moving the atoms mostly along b, with 75% of its kinetic energy on Ni and 19% on Cr; and the lowest mode of the waves that double the cell, at the zone-boundary point q = (1, 0, 0), is 74 cm⁻¹, moving the atoms mostly along b, with 58% of its kinetic energy on Cr and 42% on S (29% on S1 and 14% on S2).", "A separate calculation of its harmonic spectrum, by frozen waves, found no imaginary mode at its own wavevectors.", "The remaining notes are on the crystal's structure and ground state.", "The crystal lies 10 meV per atom above another structure of this formula, one from our own calculations in space group I4_1md.", "The magnetic order is undecided, since the lowest states are too close to rank with confidence."]}, "run_times": {"this_property": ["Drawing of randomly displaced supercells: 2 s on 4 vCPUs (AMD EPYC).", "r²SCAN single point, 104 runs (spin-polarised): from 42 s (42 atoms, 3×3×3 k-mesh) to 3.7 min (70 atoms, 3×3×3 k-mesh) on 16 vCPUs, summing to 2.8 h.", "PBEsol+U single point (14 atoms, 48 k-points, spin-polarised): 10 s on 4 vCPUs (AMD EPYC).", "PBEsol+U single point, 2 runs (14 atoms, spin-polarised): 10 s (225 k-points) and 14 s (288 k-points) on 16 vCPUs (AMD EPYC).", "PBEsol+U relaxation (14 atoms, 120 k-points, spin-polarised, 5 steps): 21 s on 16 vCPUs (AMD EPYC).", "PBEsol+U single point with band energies, 5 runs (14 atoms, 225 k-points, spin-polarised): from 7 s (bands at 6 k-points) to 26 s (bands at 168 k-points) on 16 vCPUs (AMD EPYC), summing to 65 s.", "PBEsol+U DFPT permittivity and Born charges with their ground state (14 atoms, 225 k-points, 1,200-point k-mesh for the field's response in a reduced basis, spin-polarised): 11 min on 32 vCPUs (Intel Xeon).", "phono3py and FourPhonon, phonon Boltzmann transport with three-phonon scattering and randomly sampled four-phonon processes, after a fit of force constants to given forces (7 atoms, 1,530 three-phonon q-points): 5.9 min on 16 vCPUs (AMD EPYC).", "Together these used 53 vCPU-hours."]}}